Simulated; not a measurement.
{"formula": "LaAgOTe", "space_group": "P4/nmm", "property": "point defect", "of": {"defect": "N on Te's site"}, "method": {"name": "r²SCAN supercell at one k-point, searched from several starting structures in PBEsol, corrected for its size, and set against HSE06's band edges", "program": "VASP 6.6.1, with our DFT code for the band edges and the permittivity, and pydefect 0.10.1 for the correction", "known_error": "Twenty-four acceptors' levels were 0.26 eV from measured ones on average, and mostly too deep; formation energies were 0.5 eV off for Schottky and Frenkel pairs, nearly all in halides, and a like calculation of neutral oxygen vacancies was 0.8 eV off."}, "notes": ["Charges from +1 to −1 were calculated, in a supercell of 48 atoms whose images lie 9.5 Å apart. There, at one mean-value k-point, away from Γ, VASP relaxed ten defect structures with PBEsol, and then, with r²SCAN, the best at each charge that the defect held. A relaxation stops, often at its first step in the second functional, once it is predicted to gain under 4 meV more in the first or 8 meV in the second, and that gain is counted. One that runs out of steps may have up to 50 meV left. The size correction (after Kumagai and Oba) uses a static permittivity of 17 to 21 by axis.", "N₂ and O₂ are taken as no richer than at 1000 K and 1 bar, and all else is at 0 K.", "Only the nearest neighbours are listed, so longer bonds may be left out.", "The remaining notes are on the crystal's structure and ground state.", "r²SCAN puts Cu's and Ag's filled d levels too high, so such a compound's gap is typically 0.6 to 1.1 eV too narrow, and can close.", "With spin–orbit coupling a gap in r²SCAN is usually too narrow, so it needn't be nearer the real one than the gap without."], "caution": "Some of these results are doubtful; see the notes after them.", "values": {"host_band_gap_eV": 2.4, "stable_charges": [0, -1], "transition_levels": [{"charges": "0/-1", "above_valence_band_eV": 0.03, "below_conduction_band_eV": 2.37, "kind": "shallow acceptor"}], "formation_energy_with_fermi_level_at_valence_band_top_eV": {"0": 4.76, "-1": 4.78}, "formation_energy_with_fermi_level_in_mid_gap_eV": 3.58, "growth_for_these_energies": {"favours_the_defect": "most", "chemical_potentials_from_elements_at_0_K_eV": {"N": -1.03, "Te": -0.38}, "in_equilibrium_with": ["elemental Ag", "N₂ gas at 1000 K and 1 bar", "solid La₂O₂Te from the Materials Project"]}}, "structure": {"origin_choice": 2, "cell": {"a": 4.236, "c": 9.983}, "sites": [["Ag", "2a", 0.75, 0.25, 0], ["La", "2c", 0.25, 0.25, 0.3838], ["O", "2b", 0.75, 0.25, 0.5], ["Te", "2c", 0.25, 0.25, 0.802]], "relaxed_in": "r²SCAN", "starting_structure": "a calculated one, made by putting other elements into a structure from the Materials Project or the Crystallography Open Database and relaxing it with the learned potential PET-OMat"}, "ground_state": {"method": "r²SCAN", "program": "our DFT code", "energy_above_hull_meV_per_atom": 0, "magnetic_order": "none"}, "notes_on_the_results": {"notes": ["Aligned by the mean electrostatic potential, HSE06's valence-band top lies 0.30 eV below r²SCAN's, and its conduction-band bottom 0.08 eV above r²SCAN's, whose gap is 2.01 eV with the supercell's settings. These values leave out spin–orbit coupling, which narrows the ground state's gap by 0.23 eV. Unless it is said below, a deep level stays put while those edges move, so its depth changes by that edge's shift.", "The level (0/−1) is shallow: no deeper state of its hole was found by a search that began in PBEsol, and a hydrogen-like model with a calculated band mass of 0.71 free-electron masses binds it by roughly 0.025 eV.", "At a charge of −1, it has 2 Ag at 2.06 to 2.20 Å and 2 La at 2.48 Å, where Te had 4 Ag at 2.90 Å and 4 La at 3.52 Å (of which 2 Ag are now 3.47 Å away and 2 La are now 4.21 Å away), and lies 1.2 Å off the site, and one Ag atom has moved 2.2 Å towards the defect's site.", "Much of the conduction-band bottom lies on La, whose 4f levels r²SCAN misplaces, so the defect's levels are less sure than usual.", "With the Fermi level at the valence-band top, the formation energy is 5.06 eV at a charge of +1. By these runs that charge is never stable, and in a larger cell the defect may not keep it."]}, "run_times": {"this_property": ["Our DFT code, r²SCAN single point (8 atoms, 64 k-points): 4 s on 4 vCPUs (AMD EPYC).", "Our DFT code, HSE06 single point with band energies (8 atoms, 64 k-points, bands at 2 k-points): 66 s on 16 vCPUs (Intel Xeon).", "Our DFT code, r²SCAN single point with band energies (8 atoms, 147 k-points, bands at 4 k-points): 6 s on 4 vCPUs (AMD EPYC).", "Our DFT code, r²SCAN DFPT Γ-point phonons, permittivity and Born charges with their ground state (8 atoms, 100 k-points, further k-points of its own for the field's response): 32 s on 16 vCPUs (AMD EPYC).", "pydefect, finite-size charge corrections, 9 runs: 2 to 4 s each on 4 vCPUs, summing to 24 s.", "Its runs, timed or not, include those on the perfect crystal, and any on an element, but not those behind its hull of competing phases."]}}